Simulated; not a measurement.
{"formula": "Sb2CNH3F14", "space_group": "P2_1/m", "property": "electric field gradients and quadrupole couplings", "method": {"name": "r²SCAN+rVV10", "program": "dft", "known_error": "In our tests on 74 crystals, 83 quadrupole couplings of various elements lay typically 10% from the measured ones, and within 25% four times in five, though small ones can be far off."}, "notes": ["The gradients are for atoms at rest. Vzz is the tensor's principal value of largest size. A coupling is the size of eQVzz/h, for the isotope's tabulated quadrupole moment Q (Stone, IAEA, INDC(NDS)-0833, 2021). A site's number counts its element's sites in the structure's order.", "Spin–orbit coupling is left out, which can move the gradients at and beside Sb. In our tests it moved some heavy elements' by next to nothing, and Bi's in Bi₂Se₃ by over half.", "Our tests had no ²H, and no ¹⁴N in a molecule. Where water or a CH₃, NH₃ or NH₄ group turns, a measured coupling is an average, and can be far smaller.", "The remaining notes are on the crystal's structure and ground state.", "In a crystal of molecules, the gap in r²SCAN+rVV10 was typically 35 to 45% narrower than by G₀W₀ in our tests."], "values": {"sites": {"Sb1": {"Vzz_1e21_V_per_m2": 11.7, "asymmetry": 0.12, "Vzz_axis": "towards a neighbouring F", "isotope": "121Sb", "quadrupole_coupling_size_MHz": 153, "highest_NQR_line_MHz": 45.8}, "Sb2": {"Vzz_1e21_V_per_m2": 13.8, "asymmetry": 0.25, "Vzz_axis": "towards a neighbouring F", "isotope": "121Sb", "quadrupole_coupling_size_MHz": 181, "highest_NQR_line_MHz": 53.7}, "C": {"Vzz_1e21_V_per_m2": -1.07, "asymmetry": 0.11}, "N": {"Vzz_1e21_V_per_m2": 2.54, "asymmetry": 0.19, "isotope": "14N", "quadrupole_coupling_size_MHz": 1.25, "highest_NQR_line_MHz": 1.0}, "H1": {"Vzz_1e21_V_per_m2": 2.99, "asymmetry": 0.04, "isotope": "2H", "quadrupole_coupling_size_MHz": 0.207, "highest_NQR_line_MHz": 0.157}, "H2": {"Vzz_1e21_V_per_m2": 2.82, "asymmetry": 0.04, "isotope": "2H", "quadrupole_coupling_size_MHz": 0.195, "highest_NQR_line_MHz": 0.148}, "F1": {"Vzz_1e21_V_per_m2": 16.1, "asymmetry": 0.28}, "F2": {"Vzz_1e21_V_per_m2": 17.1, "asymmetry": 0.02}, "F3": {"Vzz_1e21_V_per_m2": 17.0, "asymmetry": 0.07}, "F4": {"Vzz_1e21_V_per_m2": 16.5, "asymmetry": 0.02}, "F5": {"Vzz_1e21_V_per_m2": 28.3, "asymmetry": 0.01}, "F6": {"Vzz_1e21_V_per_m2": 16.3, "asymmetry": 0.01}, "F7": {"Vzz_1e21_V_per_m2": 17.3, "asymmetry": 0.07}, "F8": {"Vzz_1e21_V_per_m2": 15.9, "asymmetry": 0.12}, "F9": {"Vzz_1e21_V_per_m2": 16.6, "asymmetry": 0.06}, "F10": {"Vzz_1e21_V_per_m2": 28.2, "asymmetry": 0.01}}}, "structure": {"cell": {"a": 7.408, "b": 7.47, "c": 9.414, "beta": 100.59}, "sites": [["Sb", "2e", -0.0039, 0.25, 0.3406], ["Sb", "2e", 0.2516, 0.25, 0.0194], ["C", "2e", 0.5422, 0.25, 0.614], ["N", "2e", 0.7099, 0.25, 0.7267], ["H", "2e", 0.6747, 0.25, 0.8273], ["H", "4f", 0.2136, 0.6376, 0.2852], ["F", "2e", 0.0393, 0.25, 0.1331], ["F", "2e", 0.0597, 0.25, 0.859], ["F", "2e", 0.4158, 0.25, 0.1952], ["F", "2e", 0.4367, 0.25, 0.9078], ["F", "2e", 0.5906, 0.25, 0.4858], ["F", "2e", 0.9787, 0.25, 0.5362], ["F", "4f", 0.1769, 0.5711, 0.7159], ["F", "4f", 0.1833, 0.074, 0.3689], ["F", "4f", 0.235, -0.0006, 0.0323], ["F", "4f", 0.4465, 0.105, 0.6294]], "relaxed_in": "r²SCAN+rVV10", "starting_structure": "a calculated one from the Materials Project"}, "ground_state": {"method": "r²SCAN+rVV10", "program": "dft", "energy_above_hull_meV_per_atom": 18, "magnetic_order": "none"}, "notes_on_the_results": {"notes": ["By Löwdin's projections, Sb1's p orbital along the axis of Vzz holds 0.49 electrons, and the two across it 0.48 each on average; Sb2's p orbital along the axis of Vzz holds 0.48 electrons, and the two across it 0.48 each on average. These counts move charge from anions to cations, so they compare only between sites with like neighbours, and to about 0.03 electron. In our tests an imbalance of under 0.2 electron followed the gradient poorly."]}, "run_times": {"this_property": ["r²SCAN+rVV10 single point with electric field gradients (42 atoms, 72 k-points): 22 s on 16 vCPUs (Intel Xeon).", "r²SCAN+rVV10 single point (42 atoms, 72 k-points): 40 s on 16 vCPUs (Intel Xeon).", "Together these used 17 vCPU-minutes."]}}